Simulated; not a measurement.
{"formula": "Mn2VO4(OH)", "space_group": "Pnma", "property": "electric field gradients and quadrupole couplings", "method": {"name": "r²SCAN+U (U = 1.7 eV on Mn and 1 eV on V)", "program": "dft", "known_error": "In our tests on 74 crystals, none a known magnet or with a U, 83 quadrupole couplings lay typically 10% from the measured ones, but small ones can be far off, and in four salts with nearly degenerate d orbitals Fe's Mössbauer splittings were mostly 1.6 to 3 times too large."}, "notes": ["The gradients are for atoms at rest. Vzz is the tensor's principal value of largest size. A coupling is the size of eQVzz/h, for the isotope's tabulated quadrupole moment Q (Stone, IAEA, INDC(NDS)-0833, 2021). A site's number counts its element's sites in the structure's order.", "The gradients are those of the magnetic state, whose order, uneven filling of the orbitals or slight distortion can give a site a gradient or an asymmetry that the structure's symmetry forbids. Where it makes a site's atoms differ, the largest is given. An NQR line leaves out the hyperfine field of that order, which would split it.", "Our tests had no ²H. Where water or a CH₃, NH₃ or NH₄ group turns, a measured coupling is an average, and can be far smaller.", "The remaining notes are on the crystal's structure and ground state.", "In our tests on oxides of divalent Mn or Ni, the gap in r²SCAN with a U was mostly too narrow, by up to 1.8 eV.", "r²SCAN+U can choose the wrong magnetic order, or give one to a crystal that really has none."], "caution": "Some of these results are doubtful; see the notes after them.", "values": {"sites": {"Mn1": {"Vzz_1e21_V_per_m2": 7.97, "asymmetry": 0.73, "isotope": "55Mn", "quadrupole_coupling_size_MHz": 63.6, "highest_NQR_line_MHz": 17.6}, "Mn2": {"Vzz_1e21_V_per_m2": -3.99, "asymmetry": 0.73, "isotope": "55Mn", "quadrupole_coupling_size_MHz": 31.9, "highest_NQR_line_MHz": 8.81}, "Mn3": {"Vzz_1e21_V_per_m2": -5.94, "asymmetry": 0.27, "isotope": "55Mn", "quadrupole_coupling_size_MHz": 47.4, "highest_NQR_line_MHz": 14.0}, "V1": {"Vzz_1e21_V_per_m2": 0.98, "asymmetry": 0.86, "Vzz_axis": "at 45° to its shortest bond (to O)", "isotope": "51V", "quadrupole_coupling_size_MHz": 1.23, "highest_NQR_line_MHz": 0.243}, "V2": {"Vzz_1e21_V_per_m2": 0.56, "asymmetry": 0.53, "Vzz_axis": "towards a neighbouring O", "isotope": "51V", "quadrupole_coupling_size_MHz": 0.706, "highest_NQR_line_MHz": 0.147}, "O1": {"Vzz_1e21_V_per_m2": 11.5, "asymmetry": 0.16, "isotope": "17O", "quadrupole_coupling_size_MHz": 7.09, "highest_NQR_line_MHz": 2.12}, "O2": {"Vzz_1e21_V_per_m2": 2.92, "asymmetry": 0.52, "isotope": "17O", "quadrupole_coupling_size_MHz": 1.81, "highest_NQR_line_MHz": 0.518}, "O3": {"Vzz_1e21_V_per_m2": 2.7, "asymmetry": 0.25, "isotope": "17O", "quadrupole_coupling_size_MHz": 1.67, "highest_NQR_line_MHz": 0.496}, "O4": {"Vzz_1e21_V_per_m2": 9.88, "asymmetry": 0.09, "isotope": "17O", "quadrupole_coupling_size_MHz": 6.11, "highest_NQR_line_MHz": 1.83}, "O5": {"Vzz_1e21_V_per_m2": 2.8, "asymmetry": 0.08, "isotope": "17O", "quadrupole_coupling_size_MHz": 1.74, "highest_NQR_line_MHz": 0.52}, "O6": {"Vzz_1e21_V_per_m2": 3.0, "asymmetry": 0.68, "isotope": "17O", "quadrupole_coupling_size_MHz": 1.86, "highest_NQR_line_MHz": 0.518}, "O7": {"Vzz_1e21_V_per_m2": -2.6, "asymmetry": 0.86, "isotope": "17O", "quadrupole_coupling_size_MHz": 1.61, "highest_NQR_line_MHz": 0.436}, "O8": {"Vzz_1e21_V_per_m2": 2.79, "asymmetry": 0.34, "isotope": "17O", "quadrupole_coupling_size_MHz": 1.73, "highest_NQR_line_MHz": 0.506}, "H1": {"Vzz_1e21_V_per_m2": 3.46, "asymmetry": 0.03, "isotope": "2H", "quadrupole_coupling_size_MHz": 0.239, "highest_NQR_line_MHz": 0.181}, "H2": {"Vzz_1e21_V_per_m2": 4.18, "asymmetry": 0.02, "isotope": "2H", "quadrupole_coupling_size_MHz": 0.289, "highest_NQR_line_MHz": 0.218}}}, "structure": {"cell": {"a": 14.906, "b": 6.094, "c": 9.159}, "sites": [["Mn", "4c", 0.0716, 0.25, 0.0806], ["Mn", "4c", 0.2872, 0.25, 0.1574], ["Mn", "8d", 0.1381, 0.5031, 0.3743], ["V", "4c", 0.0753, 0.25, 0.6861], ["V", "4c", 0.335, 0.25, 0.5257], ["O", "4c", 0.0535, 0.25, 0.3083], ["O", "4c", 0.0994, 0.25, 0.8665], ["O", "4c", 0.253, 0.25, 0.3852], ["O", "4c", 0.2744, 0.25, 0.9259], ["O", "4c", 0.4351, 0.25, 0.4464], ["O", "4c", 0.4615, 0.25, 0.8434], ["O", "8d", 0.1213, 0.0159, 0.609], ["O", "8d", 0.1712, 0.512, 0.1332], ["H", "4c", 0.2124, 0.25, 0.8907], ["H", "4c", 0.4924, 0.25, 0.1564]], "relaxed_in": "r²SCAN+U (U = 1.7 eV on Mn and 1 eV on V)", "starting_structure": "a measured one from the Crystallography Open Database"}, "ground_state": {"method": "r²SCAN+U", "program": "dft", "energy_above_hull_meV_per_atom": 2, "magnetic_order": "ferrimagnetic"}, "notes_on_the_results": {"notes": ["By Löwdin's projections, V1's d orbitals hold 3.24 electrons, and dxy + dx²−y² − (dxz + dyz)/2 − dz² is +0.01, with z along the axis of Vzz; V2's d orbitals hold 3.23 electrons, and dxy + dx²−y² − (dxz + dyz)/2 − dz² is −0.06, with z along the axis of Vzz. These counts move charge from anions to cations, so they compare only between sites with like neighbours, and to about 0.03 electron. A positive imbalance makes Vzz more positive, but uneven p orbitals, which aren't counted, often outweigh it.", "Where the asymmetry is near 1, Vzz's sign and axis say little.", "The remaining notes are on the crystal's structure and ground state.", "In its magnetic order, a distortion shifts atoms by up to 0.01 Å, which is averaged out in the structure that is given."]}, "run_times": {"this_property": ["r²SCAN+U single point with electric field gradients (72 atoms, 48 k-points, spin-polarised): 6.6 min on 16 vCPUs (Intel Xeon).", "r²SCAN+U single point (72 atoms, 48 k-points, spin-polarised): 11 min on 16 vCPUs (Intel Xeon).", "Together these used 4.8 vCPU-hours."]}}